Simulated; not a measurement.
{"material": "amorphous Y₂O₃", "defect": "Co in place of Y", "method": "These results are calculated by density functional theory, in the hybrid HSE06 unless a key names another functional. The film is modelled by 6 periodic cells, with no surface, which were chosen from 12 for a low energy and a wide gap. First the learned potential PET-MAD-S 1.6 quenched them from the melt at about 600 K/ps, with springs to keep hot anions from pairing. r²SCAN then aged each by keeping whichever of over 100 local disturbances lowered it, and r²SCAN+rVV10 relaxed it to zero stress. Plain r²SCAN then relaxed its atoms once more. Each site is a random Y atom of a cell. The film only relaxes about the defect, and isn't melted or annealed with it, so an impurity that was there during growth may be bonded otherwise. Our plane-wave PAW DFT code relaxed each charge at fixed volume and spin, first in r²SCAN (500 eV) from distorted starts and from the neighbouring charges' structures, and then in HSE06 (450 eV) from the best of those, at the k-point (¼, ¼, ¼), with Γ too for the band edges. Spin–orbit coupling and zero-point motion are left out. Charged cells have Kumagai and Oba's correction, and vertical levels that of Gake et al., both in our own code, with the film's dielectric constants from perturbation theory in r²SCAN, at Γ in one to three of its cells.", "known_error": "In our tests, mostly on vacancies, H and main-group guests in oxides and nitrides, a site's thermodynamic level in HSE06 moved by 0.05 eV in VASP at the same structures (root mean square), by 0.2 in a cell four times as large, and by 0.2 with 60% more starts, which moved a mean of six sites by 0.1. Most hardly moved, and a few by 1 eV or more. Those starts moved HSE06's vertical levels by 0.4 eV, and formation energies in both HSE06 and r²SCAN by 0.2, apart from two sites in Si₃N₄. Where we compared them, HSE06's gaps of such cells lay from about 1.5 eV under measured ones (SiO₂ and AlN) to about 1 over (Nb₂O₅), so whether a level near an edge is in a real film's gap isn't settled.", "check_against_measurements": "In HSE06, eleven vertical levels in amorphous oxides were 0.9 eV from measured absorption, photoemission and detrapping energies (root mean square), which misses our bar of 0.6, though an absorption also has the attraction that these leave out. The error in a change was 1.2 eV, against 2.1 for predicting none. HSE06's thermodynamic levels in two silicate glasses failed against redox potentials in melts: under 80% of pairs were in order, and changes were worse than predicting none. A melt compensates each charge and these cells don't, and the errors follow the defect's charge, by about 1 eV for each unit.", "definitions": "A level is the Fermi level at which two relaxed charges are equal in energy, whatever barrier lies between them. A vertical level keeps the atoms of its first charge, and has no attraction between electron and hole. Each method's edges are its own highest filled and lowest empty levels of the same cell with nothing added. They can be tail states, and they and the film's own traps can lie on the miscoordinated atoms that a fast quench leaves. U is the level at which a charge gains an electron less that at which it loses one. It is given only at sites where every carrier is on or beside the defect, and the spin on the Co changes in both steps with no bond between anions made or broken, so its mean needn't be the difference of the mean levels. A carrier counts as spread if under about half of it lies in a sphere of 15 atoms' volume. So small a cell can't hold a shallow, hydrogen-like state. A state with no unpaired electron is spin-restricted. Each method has its own state of each charge, which is the lowest that it found, except that one with a spread carrier has to be 0.7 eV lower to count, and one with a carrier trapped elsewhere 0.5 eV. Charges that weren't tried can be lower, as the film itself can trap further carriers. A bond is any contact within 0.45 Å of the covalent radii's sum that no third atom bridges at over 80°. Formation energies have the Fermi level at the method's own valence edge, and exchange atoms with fcc Co and hcp Y. They leave out what the glass itself gained, where undoing the defect shows a gain. If the Co held all the change, its formal valence would be the charge plus 3. An atom's spin or share is that in its Voronoi cell.", "charges_tried": ["+1", "0", "−1", "−2"], "site": "3 of 6", "place_angstrom": [0.31, 6.13, 2.0], "bonds_of_the_Y_that_was_there_in_r2scan": "O at 2.19, O at 2.22, O at 2.23, O at 2.25, O at 2.32, O at 2.82 Å", "the_host_cells_atoms_by_number_of_bonds_in_r2scan": {"O": {"3": 8, "4": 50, "5": 5}, "Y": {"5": 8, "6": 29, "7": 5}}, "structure_before_relaxing_made_from_the_r2scan_host": {"lattice_angstrom": [[11.461, 0.265, 0.094], [0.265, 11.883, 0.125], [0.094, 0.125, 11.383]], "positions_angstrom": {"O1": [6.71, 1.31, 3.44], "O2": [4.58, 6.41, 10.09], "O3": [4.72, 5.18, 1.33], "O4": [3.62, 2.58, 8.12], "O5": [1.41, 2.02, 0.9], "O6": [9.84, 6.15, 3.15], "O7": [6.94, 0.76, 10.71], "O8": [3.59, 11.79, 5.67], "O9": [6.37, 10.37, 5.08], "O10": [2.15, 11.18, 8.25], "O11": [0.48, 10.54, 5.51], "O12": [2.15, 4.86, 11.24], "O13": [4.15, 1.92, 2.2], "O14": [1.6, 4.61, 2.91], "O15": [4.21, 11.12, 2.87], "O16": [2.88, 2.6, 5.21], "O17": [5.67, 2.54, 5.7], "O18": [8.7, 9.06, 3.64], "O19": [7.42, 6.36, 9.62], "O20": [11.04, 9.71, 8.73], "O21": [11.28, 8.02, 6.42], "O22": [7.31, 3.06, 0.83], "O23": [10.63, 5.05, 0.71], "O24": [3.86, 7.91, 2.62], "O25": [1.41, 9.98, 10.68], "O26": [9.98, 2.4, 0.68], "O27": [8.78, 3.75, 6.61], "O28": [8.49, 0.6, 5.7], "O29": [8.32, 6.71, 6.5], "O30": [1.1, 4.23, 8.65], "O31": [-0.27, 1.74, 9.38], "O32": [0.36, 8.18, 3.08], "O33": [2.91, 9.12, 5.62], "O34": [4.68, 5.31, 4.42], "O35": [1.42, 7.47, 0.61], "O36": [7.16, 11.08, 1.8], "O37": [1.02, 0.93, 3.74], "O38": [6.87, 3.22, 9.31], "O39": [7.2, 8.75, 0.53], "O40": [5.21, 5.1, 7.82], "O41": [10.17, 2.69, 3.69], "O42": [10.24, 11.42, 3.48], "O43": [10.7, 6.84, 9.01], "O44": [4.76, 9.11, 8.6], "O45": [5.89, 11.78, 7.91], "O46": [9.0, 0.25, 9.08], "O47": [8.81, 9.64, 6.3], "O48": [10.35, 11.24, 0.39], "O49": [10.15, 7.96, 0.41], "O50": [6.57, 7.58, 3.22], "O51": [7.8, 4.4, 3.88], "O52": [0.31, 1.78, 6.39], "O53": [4.58, 9.03, 11.45], "O54": [4.51, 3.21, 10.85], "O55": [9.44, 4.22, 9.52], "O56": [1.48, 11.01, 1.97], "O57": [2.05, 7.65, 8.48], "O58": [11.37, 4.82, 5.98], "O59": [4.24, 12.1, 10.81], "O60": [2.87, 5.96, 6.44], "O61": [7.75, 5.72, 1.06], "O62": [5.25, 7.91, 6.1], "O63": [7.92, 9.5, 9.15], "Y64": [11.04, 1.03, 2.0], "Y65": [9.46, 8.31, 7.87], "Y66": [5.46, 9.4, 2.04], "Y67": [8.03, 11.24, 3.84], "Y68": [7.23, 8.31, 5.23], "Y69": [8.01, 11.31, 7.62], "Y70": [7.66, 2.53, 5.04], "Y71": [4.81, 10.2, 6.58], "Y72": [10.77, 3.45, 7.81], "Y73": [10.59, 9.27, 4.7], "Y74": [9.08, 3.98, 2.0], "Y75": [9.42, 5.37, 5.15], "Y76": [1.3, 9.39, 7.14], "Y77": [3.5, 6.97, 0.63], "Y78": [10.61, 0.78, 5.13], "Y79": [6.14, 5.49, 2.93], "Y80": [0.55, 7.94, 10.06], "Y81": [7.42, 4.87, 7.98], "Y82": [0.34, 3.37, 10.84], "Y83": [11.73, 9.68, 1.36], "Y84": [3.05, 3.69, 1.46], "Y85": [4.22, 4.07, 6.13], "Y86": [2.85, 0.4, 1.17], "Y87": [11.43, 11.69, 9.73], "Y88": [4.18, 7.09, 7.9], "Y89": [8.35, 10.78, 11.15], "Y90": [3.31, 4.37, 9.44], "Y91": [0.86, 6.01, 7.26], "Y92": [8.53, 7.68, 1.98], "Y93": [6.23, 4.71, 11.03], "Y94": [2.33, 1.22, 7.0], "Y95": [6.3, 8.26, 10.08], "Y96": [3.45, 10.3, 9.93], "Y97": [6.14, 1.29, 1.32], "Y98": [5.28, 1.55, 9.31], "Y99": [0.92, 3.1, 4.39], "Y100": [3.65, 7.23, 4.65], "Y101": [4.55, 1.22, 4.29], "Y102": [9.39, 6.13, 10.63], "Y103": [8.68, 2.21, 10.31], "Y104": [2.3, 10.75, 4.1], "Co105": [0.31, 6.13, 2.0]}}, "gap_in_hse06_ev": 5.29, "gap_in_r2scan_ev": 4.3, "levels": [{"charges": "+1/0", "above_valence_edge_in_hse06_ev": 0.71, "below_conduction_edge_in_hse06_ev": 4.58, "above_valence_edge_in_r2scan_ev": 0.55}, {"charges": "0/−1", "above_valence_edge_in_hse06_ev": 2.03, "below_conduction_edge_in_hse06_ev": 3.26, "above_valence_edge_in_r2scan_ev": 1.63}, {"charges": "−1/−2", "above_valence_edge_in_hse06_ev": 4.63, "below_conduction_edge_in_hse06_ev": 0.66, "above_valence_edge_in_r2scan_ev": 3.55}], "vertical_levels": [{"from_charge": "+1", "to_charge": "0", "above_valence_edge_in_hse06_ev": 1.81, "below_conduction_edge_in_hse06_ev": 3.48}, {"from_charge": "0", "to_charge": "−1", "above_valence_edge_in_hse06_ev": 3.24, "below_conduction_edge_in_hse06_ev": 2.06}, {"from_charge": "−1", "to_charge": "0", "above_valence_edge_in_hse06_ev": 0.83, "below_conduction_edge_in_hse06_ev": 4.46}, {"from_charge": "−2", "to_charge": "−1", "above_valence_edge_in_hse06_ev": 2.75, "below_conduction_edge_in_hse06_ev": 2.54}], "u_by_charge_in_hse06_ev": {"0": 1.33, "−1": 2.59}, "states_in_hse06": [{"charge": "+1", "unpaired_electrons": 5, "carriers": "on or beside the defect", "lowest_of_the_charges_tried_at_fermi_levels": "below 0.71 eV", "formation_energy_in_r2scan_ev": 6.32, "correction_included_in_hse06_ev": 0.03, "bonds_of_the_added_Co": "O at 1.79, O at 1.79, O at 1.83, O at 1.83 Å", "atoms_with_most_spin": [{"atom": "Co105", "spin": 3.32}, {"atom": "O6", "spin": 0.47, "from_the_added_atom_angstrom": 1.8, "bonds": "Co at 1.79, Y at 2.40, Y at 2.58, Y at 2.98 Å"}, {"atom": "O14", "spin": 0.45, "from_the_added_atom_angstrom": 1.8, "bonds": "Co at 1.79, Y at 2.39, Y at 2.46 Å"}, {"atom": "O35", "spin": 0.35, "from_the_added_atom_angstrom": 1.8, "bonds": "Co at 1.83, Y at 2.36, Y at 2.44, Y at 2.47 Å"}], "other_minima": [{"uncorrected_energy_over_this_in_hse06_ev": 0.41, "unpaired_electrons": 3}], "unpaired_electrons_tried_in_either_method": [1, 3, 5], "starts": {"HSE06": 2, "r²SCAN": 23}, "largest_force_ev_per_angstrom": 0.012, "relaxed_positions_of_atoms_that_moved_over_0.15_angstrom": {"O6": [10.33, 6.34, 3.09], "O10": [2.05, 11.22, 8.44], "O11": [0.53, 10.63, 5.7], "O14": [1.4, 4.69, 2.75], "O17": [5.64, 2.75, 5.5], "O18": [8.98, 9.01, 3.58], "O24": [3.99, 7.65, 2.56], "O25": [1.42, 9.72, 10.9], "O29": [8.47, 6.77, 6.45], "O32": [1.11, 8.75, 3.52], "O33": [3.03, 8.98, 5.76], "O34": [4.29, 5.46, 4.31], "O35": [1.11, 7.12, 1.05], "O40": [5.09, 5.12, 7.71], "O41": [10.03, 2.86, 3.79], "O44": [4.6, 9.18, 8.65], "O47": [8.95, 9.72, 6.29], "O49": [10.03, 8.15, 0.31], "O50": [6.67, 7.76, 3.21], "O51": [7.74, 4.65, 3.82], "O55": [9.56, 4.19, 9.64], "O60": [2.73, 6.02, 6.37], "O62": [5.64, 8.04, 6.47], "Y73": [10.73, 9.32, 4.81], "Y76": [1.37, 9.39, 7.27], "Y77": [3.4, 6.86, 0.55], "Y79": [5.87, 5.77, 3.01], "Y80": [0.46, 7.88, 10.17], "Y81": [7.27, 4.92, 7.89], "Y83": [11.72, 9.63, 1.55], "Y84": [3.1, 3.63, 1.33], "Y85": [4.1, 4.16, 5.99], "Y88": [4.12, 7.16, 7.73], "Y100": [2.87, 7.25, 4.37], "Co105": [0.23, 5.75, 1.89]}}, {"charge": "0", "unpaired_electrons": 4, "carriers": "on or beside the defect", "lowest_of_the_charges_tried_at_fermi_levels": "above 0.71 eV and below 2.03 eV", "formation_energy_in_r2scan_ev": 6.87, "bonds_of_the_added_Co": "O at 1.89, O at 1.90, O at 1.90, O at 1.90 Å", "atoms_with_most_spin": [{"atom": "Co105", "spin": 3.16}, {"atom": "O14", "spin": 0.22, "from_the_added_atom_angstrom": 1.9, "bonds": "Co at 1.89, Y at 2.34, Y at 2.38 Å"}, {"atom": "O6", "spin": 0.21, "from_the_added_atom_angstrom": 1.9, "bonds": "Co at 1.90, Y at 2.30, Y at 2.49, Y at 2.61 Å"}, {"atom": "O35", "spin": 0.18, "from_the_added_atom_angstrom": 1.9, "bonds": "Co at 1.90, Y at 2.29, Y at 2.36, Y at 2.39 Å"}], "unpaired_electrons_tried_in_either_method": [0, 2, 4], "starts": {"HSE06": 1, "r²SCAN": 15}, "largest_force_ev_per_angstrom": 0.015, "relaxed_positions_of_atoms_that_moved_over_0.15_angstrom": {"O6": [10.16, 6.15, 3.03], "O10": [2.06, 11.24, 8.43], "O11": [0.55, 10.65, 5.69], "O14": [1.5, 4.75, 2.83], "O17": [5.65, 2.7, 5.52], "O18": [9.0, 9.01, 3.59], "O24": [4.0, 7.64, 2.58], "O25": [1.4, 9.79, 10.87], "O29": [8.5, 6.78, 6.43], "O32": [1.1, 8.74, 3.51], "O33": [3.03, 8.94, 5.75], "O34": [4.35, 5.48, 4.36], "O35": [1.15, 7.19, 0.95], "O41": [10.05, 2.88, 3.81], "O44": [4.58, 9.18, 8.65], "O47": [8.95, 9.74, 6.29], "O49": [10.02, 8.29, 0.34], "O50": [6.69, 7.75, 3.21], "O51": [7.7, 4.62, 3.82], "O62": [5.66, 8.05, 6.5], "Y73": [10.74, 9.34, 4.82], "Y76": [1.39, 9.4, 7.27], "Y77": [3.38, 6.86, 0.57], "Y79": [5.89, 5.77, 3.01], "Y80": [0.46, 7.9, 10.18], "Y83": [11.73, 9.63, 1.53], "Y85": [4.13, 4.14, 6.02], "Y88": [4.13, 7.15, 7.73], "Y100": [2.86, 7.18, 4.36], "Co105": [0.25, 5.77, 1.85]}}, {"charge": "−1", "unpaired_electrons": 3, "carriers": "on or beside the defect", "lowest_of_the_charges_tried_at_fermi_levels": "above 2.03 eV and below 4.63 eV", "formation_energy_in_r2scan_ev": 8.5, "correction_included_in_hse06_ev": 0.16, "bonds_of_the_added_Co": "O at 1.99, O at 2.02, O at 2.04, O at 2.06 Å", "atoms_with_most_spin": [{"atom": "Co105", "spin": 2.73}], "unpaired_electrons_tried_in_either_method": [1, 3], "starts": {"HSE06": 1, "r²SCAN": 18}, "largest_force_ev_per_angstrom": 0.014, "relaxed_positions_of_atoms_that_moved_over_0.15_angstrom": {"O6": [10.02, 6.17, 3.06], "O10": [2.07, 11.25, 8.4], "O11": [0.55, 10.65, 5.67], "O17": [5.65, 2.66, 5.54], "O18": [8.98, 9.05, 3.59], "O24": [4.02, 7.64, 2.59], "O25": [1.38, 9.86, 10.81], "O29": [8.5, 6.78, 6.43], "O32": [1.09, 8.73, 3.5], "O33": [3.04, 8.91, 5.74], "O34": [4.41, 5.5, 4.4], "O35": [1.22, 7.32, 0.85], "O41": [10.06, 2.91, 3.83], "O44": [4.57, 9.18, 8.65], "O47": [8.95, 9.74, 6.28], "O49": [10.01, 8.31, 0.33], "O50": [6.7, 7.76, 3.22], "O51": [7.67, 4.59, 3.83], "O62": [5.68, 8.06, 6.52], "Y73": [10.74, 9.34, 4.8], "Y77": [3.37, 6.87, 0.57], "Y79": [5.91, 5.78, 2.99], "Y83": [11.76, 9.61, 1.51], "Y88": [4.14, 7.14, 7.72], "Y100": [2.86, 7.12, 4.34], "Co105": [0.28, 5.81, 1.85]}}, {"charge": "−2", "unpaired_electrons": 2, "carriers": "on or beside the defect", "lowest_of_the_charges_tried_at_fermi_levels": "above 4.63 eV", "formation_energy_in_r2scan_ev": 12.05, "correction_included_in_hse06_ev": 0.49, "bonds_of_the_added_Co": "O at 1.89, O at 1.98, O at 2.15 Å", "atoms_with_most_spin": [{"atom": "Co105", "spin": 2.02}], "other_minima": [{"uncorrected_energy_over_this_in_hse06_ev": 0.5, "unpaired_electrons": 4, "carriers": "some trapped elsewhere in the film"}], "unpaired_electrons_tried_in_either_method": [0, 2, 4], "starts": {"HSE06": 2, "r²SCAN": 15}, "largest_force_ev_per_angstrom": 0.04, "relaxed_positions_of_atoms_that_moved_over_0.15_angstrom": {"O11": [0.55, 10.63, 5.63], "O14": [1.83, 4.74, 3.06], "O17": [5.63, 2.6, 5.55], "O18": [8.98, 9.04, 3.58], "O24": [4.03, 7.6, 2.57], "O29": [8.5, 6.73, 6.46], "O32": [1.09, 8.74, 3.47], "O33": [3.05, 8.84, 5.73], "O34": [4.48, 5.53, 4.46], "O41": [9.98, 2.84, 3.93], "O44": [4.56, 9.16, 8.63], "O48": [10.37, 11.39, 0.43], "O49": [10.0, 8.43, 0.33], "O50": [6.71, 7.75, 3.2], "O51": [7.62, 4.54, 3.86], "O60": [2.72, 5.9, 6.41], "O62": [5.74, 8.05, 6.58], "Y73": [10.74, 9.33, 4.77], "Y77": [3.37, 6.86, 0.54], "Y79": [5.93, 5.76, 2.98], "Y83": [11.8, 9.6, 1.47], "Y88": [4.13, 7.12, 7.69], "Y89": [8.45, 10.62, 11.18], "Y100": [2.84, 7.03, 4.29], "Co105": [0.16, 5.34, 2.39]}}]}